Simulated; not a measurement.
{"formula": "CsBaPuO4", "space_group": "I4mm", "property": "relaxed structure and formation energy", "method": {"name": "r²SCAN+U (U = 1 eV on Pu)", "program": "dft", "known_error": "On 18 oxides and halides of Np and Pu in our tests, each left out of the fit of its elements' energies, it missed measured formation enthalpies by 0.04 eV per atom on average, but, partly against estimated enthalpies, it put some halides 0.05 to 0.27 too low."}, "notes": ["A learned potential took the relaxation's first steps, and DFT finished it. No distortion of lower symmetry was looked for, except any that an order of spins or orbitals brings, so the crystal may be unstable against one.", "The values with spin–orbit coupling rest on a further run, with no atom moved and the spins started along c. All the others leave it out.", "The hull is built from a list of measured and predicted phases of these elements, in the same method. Most of those were relaxed by a learned potential and then loosely by DFT, which in a few left the potential's cell as it was.", "The energies of the metals with a U, and of O₂, F₂ and Cl₂, each have a shift that is fitted to measured formation enthalpies.", "The density takes Pu's mass number as 244.", "A label such as O1 counts that element's sites, in the structure's order.", "The formation energy is relative to bcc Cs, bcc Ba, Pu's fitted energy and O₂'s fitted energy.", "Our list of phases has no other structure of this formula, so none was compared.", "The moments on plutonium are the spins alone, without the orbital moment, which opposes the spin and is usually as large or larger. The real moments on plutonium, and their order, may be quite different, or they may vanish.", "Plutonium has no stable isotope, so this crystal is radioactive.", "Its gap is called direct or indirect in the zone of the magnetic cell, which is twice as large as the crystal's primitive cell and folds its bands.", "The formation energy isn't corrected for spin–orbit coupling.", "In our tests on NpO₂ and PuO₂, the gap in r²SCAN+U was 0.9 to 1.4 eV too narrow (against the measured gaps in McCleskey et al., J. Appl. Phys. 113, 013515, 2013).", "r²SCAN+U can choose the wrong magnetic order, or give one to a crystal that really has none."], "caution": "Some of these results are doubtful; see the notes after them.", "values": {"formation_energy_eV_per_atom": -2.839, "energy_above_hull_meV_per_atom": 19, "band_gap_eV": 1.52, "gap_is_direct": false, "least_direct_gap_eV": 1.72, "density_g_per_cm3": 7.03, "volume_Å3_per_atom": 19.53, "magnetic_order": "antiferromagnetic", "kind_of_order_is_decided_in_this_method": true, "net_moment_μB_per_formula_unit": 0.0, "band_gap_with_spin_orbit_eV": 1.49, "dimensions_of_bonding": 3, "is_polar": true, "nearest_neighbours_Å": {"Pu–O": 1.99, "Ba–O": 2.8, "Cs–O": 2.81}, "neighbours": {"Cs": "9 O (1 at 2.81, 4 at 3.16 and 4 at 3.18 Å)", "Ba": "9 O (4 at 2.80, 1 at 2.96 and 4 at 3.16 Å)", "Pu": "6 O (2 at 1.99 and 4 at 2.24 Å, the nearest two 180° apart) [PuO₆ octahedron, uneven bonds, angles 84 to 96°]", "O1": "1 Pu at 1.99 Å, 1 Ba at 2.96 Å and 4 Cs at 3.16 Å", "O2": "1 Pu at 1.99 Å, 1 Cs at 2.81 Å and 4 Ba at 3.16 Å", "O3": "2 Pu at 2.24 Å (169° apart), 2 Ba at 2.80 Å and 2 Cs at 3.18 Å"}, "shortest_distances_of_other_pairs_Å": {"Ba–Pu": 3.69, "Cs–Pu": 3.77, "Cs–Ba": 3.96}, "lowest_mixture_of_other_formulas": [{"formula": "Cs2BaPu2O7", "space_group": "I4/mmm", "share_of_atoms": 0.571, "formation_energy_eV_per_atom": -2.839, "structure_is_from": "Alexandria"}, {"formula": "CsBa2PuO5", "space_group": "Immm", "share_of_atoms": 0.429, "formation_energy_eV_per_atom": -2.883, "structure_is_from": "Alexandria"}], "energy_above_that_mixture_meV_per_atom": 19}, "structure": {"cell": {"a": 4.465, "c": 13.712}, "sites": [["Cs", "2a", 0, 0, 0], ["Ba", "2a", 0, 0, 0.2892], ["Pu", "2a", 0, 0, 0.6497], ["O", "2a", 0, 0, 0.5047], ["O", "2a", 0, 0, 0.795], ["O", "4b", 0, 0.5, 0.1657]], "relaxed_in": "r²SCAN+U (U = 1 eV on Pu)", "before_relaxation": {"source": "a calculated one from the Alexandria database", "space_group": "I4mm", "cell": {"a": 4.459, "c": 14.005}, "sites": [["Cs", "2a", 0, 0, 0], ["Ba", "2a", 0, 0, 0.2897], ["Pu", "2a", 0, 0, 0.6514], ["O", "2a", 0, 0, 0.5084], ["O", "2a", 0, 0, 0.7958], ["O", "4b", 0, 0.5, 0.1663]]}}, "notes_on_the_results": {"notes": ["Through its 9 O, Ba shares faces with 4 Ba and 4 Pu, and corners with 4 Ba and 1 Pu. Through its 6 O, Pu shares faces with 4 Ba, and corners with 1 Ba and 4 Pu (Pu–O–Pu 169°). That count leaves out Cs.", "An order of the f orbitals strains the crystal by up to 0.4% and shifts atoms by up to 0.04 Å, which is averaged out in the structure that is given.", "Occupations of the f shells' natural orbitals, out of 1 for each spin, with U = 1 eV on Pu: Pu, majority 0.99 × 2, 0.98, 0.53, 0.25, 0.22, 0.10 and minority 0.28, 0.16 × 2, 0.09, 0.07, 0.05, 0.01. These 5f orbitals are found without spin–orbit coupling, which would mix them, so the real states are combinations of them.", "The electrons with a U may settle in several states, and this is the lowest that a search found in this cell. The orbitals with a U have less symmetry than the starting structure, and the atoms were free to follow."]}, "run_times": {"relaxation_and_ground_state": ["The learned potential PET-OMat, first guess at the structure, which DFT may not use (7 atoms): 17 s on 4 vCPUs (Intel Xeon).", "r²SCAN+U single point, 23 runs: from 25 s (7 atoms, 75 k-points, light settings) to 1.8 min (7 atoms, 75 k-points, spin-polarised) on 4 vCPUs (Intel Xeon), summing to 23 min.", "r²SCAN+U single point, 2 runs (28 atoms, spin-polarised, light settings): 34 s (18 k-points) and 48 s (24 k-points) on 16 vCPUs (Intel Xeon).", "r²SCAN+U search for the lowest filling of the orbitals, 3 runs (spin-polarised, light settings): from 61 s (14 atoms, 12 k-points) to 4.1 min (7 atoms, 32 k-points) on 4 vCPUs (Intel Xeon), summing to 6.5 min.", "r²SCAN+U relaxation (7 atoms, 75 k-points, spin-polarised, 10 steps): 4.1 min on 4 vCPUs (Intel Xeon).", "r²SCAN+U relaxation, 6 runs (spin-polarised): from 58 s (7 atoms, 75 k-points, 7 steps) to 17 min (28 atoms, 72 k-points, 4 steps) on 16 vCPUs (Intel Xeon), summing to 31 min.", "r²SCAN+U single point with band energies, 3 runs (14 atoms, spin-polarised): from 30 s (24 k-points, bands at 13 k-points) to 3.0 min (144 k-points, bands at 152 k-points) on 16 vCPUs (Intel Xeon), summing to 5.2 min.", "r²SCAN+U+SOC single point with band energies (14 atoms, 24 k-points, bands at 13 k-points): 3.4 min on 16 vCPUs (Intel Xeon).", "Together these used 13 vCPU-hours."]}}